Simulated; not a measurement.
{"formula": "LaCo2SiC", "space_group": "Cmcm", "property": "magnetic moments under pressure", "method": {"name": "r²SCAN, from cells of slightly less and more volume with the shape and atoms relaxed, at 0 K", "program": "dft", "known_error": "In our tests of r²SCAN on three strongly magnetic metals, the net moment's fall with pressure was within 12% of the measured one in two of them, but three times too small in YFe₂, and in 29 crystals whose d ln m/d ln V was 1 or more, another meta-GGA found no magnetic order in half, and typically differed by a factor of two in the rest."}, "notes": ["The remaining notes are on the crystal's structure and ground state.", "r²SCAN puts the magnetic metals Cr, Fe and Co too low in energy beside many of their compounds, so one that has been made can seem unstable, most of all where that element is among its competing phases."], "caution": "The crystal's structure or ground state is in some doubt; see the notes after the results.", "structure": {"cell": {"a": 3.953, "b": 10.642, "c": 6.767}, "sites": [["La", "4c", 0, 0.4418, 0.25], ["Co", "8f", 0, 0.162, 0.0579], ["Si", "4c", 0, 0.7243, 0.25], ["C", "4a", 0, 0, 0]], "relaxed_in": "r²SCAN", "starting_structure": "a calculated one from the Alexandria database"}, "values": {"log_moment_slope_with_log_volume": 11.0, "hydrostatic_bulk_modulus_GPa": 138}, "ground_state": {"method": "r²SCAN", "program": "dft", "energy_above_hull_meV_per_atom": 76, "magnetic_order": "antiferromagnetic", "kind_of_order_is_decided_in_this_method": false}, "notes_on_the_results": {"notes": ["With 2% less and more volume (steps of 0.02 in ln V), and the shape and atoms relaxed, in the same magnetic order, the pressure changes by +2.91 and −2.62 GPa, which is a bulk modulus of 138 GPa. Each 1% of volume changes a by 0.30%, b by 0.36% and c by 0.34%.", "The integral of the spin density's size, which is 0.26 μB per atom, changes by −22.83% when squeezed and by +21.04% when stretched, so d ln m/d ln V is 10.97.", "The remaining notes are on the crystal's structure and ground state.", "The magnetic order is undecided, since the lowest states are too close to rank with confidence. DFT often gives a metal weak moments that the real one lacks, so this one's may not be real."]}, "run_times": {"this_property": ["r²SCAN relaxation in a fixed cell, 8 runs (20 atoms, 336 k-points, spin-polarised): from 59 s (2 steps) to 1.8 min (4 steps) on 16 vCPUs (AMD EPYC), summing to 12 min."]}}